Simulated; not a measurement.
{"formula": "Sr6La2Al5Ta3O24", "space_group": "R-3m", "property": "relaxed structure and formation energy", "method": {"name": "r²SCAN", "program": "dft", "known_error": "On oxides and halides in our tests, it missed measured formation enthalpies by 0.07 eV per atom and volumes by 1% on average. Its competing phases and elements may have used any of our builds. Put on one zero, their energies agreed within 0.13 meV per atom in nine of ten, but about one magnetic run in fifty ended in another state."}, "notes": ["A learned potential took the relaxation's first steps, and DFT finished it. No distortion of lower symmetry was looked for, except any that an order of spins or orbitals brings, so the crystal may be unstable against one.", "The values with spin–orbit coupling rest on a further run, with no atom moved. All the others leave it out.", "The hull is built from a list of measured and predicted phases of these elements, in the same method. Most of those were relaxed by a learned potential and then loosely by DFT, which in a few left the potential's cell as it was.", "In our tests the cohesive energies of 22 transition metals missed by 0.4 eV per atom on average, and a compound carries its elements' errors in proportion.", "A label such as Sr1 counts that element's sites, in the structure's order.", "Our list of phases has no other structure of this formula, so none was compared.", "The relaxed crystal is itself among the listed phases, one from the Materials Project.", "In a wide-gap oxide of Ti, V, Nb, Ta, Mo or W, the gap in r²SCAN is typically 0 to 15% below the measured edge of absorption, by our tests."], "caution": "Some of these results are doubtful; see the notes after them.", "values": {"formation_energy_eV_per_atom": -3.424, "energy_above_hull_meV_per_atom": 9, "cohesive_energy_eV_per_atom": 6.64, "band_gap_eV": 4.04, "density_g_per_cm3": 6.69, "volume_Å3_per_atom": 11.58, "magnetic_order": "none", "formation_energy_with_spin_orbit_eV_per_atom": -3.423, "band_gap_with_spin_orbit_eV": 3.94, "dimensions_of_bonding": 3, "is_polar": false, "nearest_neighbours_Å": {"Al–O": 1.9, "Ta–O": 1.97, "La–O": 2.6, "Sr–O": 2.68}, "neighbours": {"Sr1, Sr2 and Sr3": "12 O at 2.68 to 2.83 Å [SrO₁₂ cuboctahedron]", "La": "12 O (3 at 2.60, 6 at 2.73 and 3 at 2.77 Å) [LaO₁₂ cuboctahedron]", "Al1, Al2 and Al3": "6 O at 1.90 to 1.92 Å [AlO₆ octahedron]", "Ta1 and Ta2": "6 O at 1.97 to 1.98 Å [TaO₆ octahedron]", "O1 and O3": "1 Al at 1.90 to 1.91 Å, 1 Ta at 1.97 to 1.98 Å (Al–O–Ta 180°) and 4 Sr at 2.73 to 2.83 Å", "O2": "2 Al at 1.91 and 1.92 Å (179° apart), 3 La (1 at 2.60 and 2 at 2.73 Å) and 1 Sr at 2.68 Å", "O4": "1 Al at 1.91 Å, 1 Ta at 1.98 Å (Al–O–Ta 179°), 3 Sr (2 at 2.73 and 1 at 2.77 Å) and 1 La at 2.77 Å"}, "shortest_distances_of_other_pairs_Å": {"La–Al": 3.18, "Sr–Al": 3.22, "Sr–Ta": 3.35, "La–Ta": 3.44, "La–La": 3.75, "Al–Al": 3.83, "Sr–La": 3.85, "Al–Ta": 3.87, "Sr–Sr": 3.88}, "lowest_mixture_of_other_formulas": [{"formula": "Sr2AlTaO6", "space_group": "Fm-3m", "share_of_atoms": 0.75, "formation_energy_eV_per_atom": -3.372, "structure_is_from": "the Materials Project"}, {"formula": "LaAlO3", "space_group": "R-3c", "share_of_atoms": 0.25, "formation_energy_eV_per_atom": -3.617, "structure_is_from": "the Materials Project"}], "energy_above_that_mixture_meV_per_atom": 9}, "structure": {"cell": {"a": 5.466, "c": 53.711}, "sites": [["Sr", "6c", 0, 0, 0.06], ["Sr", "6c", 0, 0, 0.1877], ["Sr", "6c", 0, 0, 0.437], ["La", "6c", 0, 0, 0.3145], ["Al", "3a", 0, 0, 0], ["Al", "6c", 0, 0, 0.1246], ["Al", "6c", 0, 0, 0.3737], ["Ta", "3b", 0, 0, 0.5], ["Ta", "6c", 0, 0, 0.2504], ["O", "18h", 0.1636, 0.8364, 0.1453], ["O", "18h", 0.1645, 0.8355, 0.6467], ["O", "18h", 0.1637, 0.8363, 0.8959], ["O", "18h", 0.1647, 0.8353, 0.3944]], "relaxed_in": "r²SCAN", "before_relaxation": {"source": "a calculated one from the Materials Project", "space_group": "R-3m", "cell": {"a": 5.516, "c": 54.166}, "sites": [["Sr", "6c", 0, 0, 0.0602], ["Sr", "6c", 0, 0, 0.1875], ["Sr", "6c", 0, 0, 0.4373], ["La", "6c", 0, 0, 0.3147], ["Al", "3a", 0, 0, 0], ["Al", "6c", 0, 0, 0.1248], ["Al", "6c", 0, 0, 0.3739], ["Ta", "3b", 0, 0, 0.5], ["Ta", "6c", 0, 0, 0.2503], ["O", "18h", 0.1636, 0.8364, 0.1454], ["O", "18h", 0.164, 0.836, 0.6469], ["O", "18h", 0.1639, 0.8361, 0.8956], ["O", "18h", 0.1647, 0.8353, 0.3946]]}}, "notes_on_the_results": {"notes": ["Through its 12 O, Sr1 shares faces with 3 Sr, 3 La, 5 Al and 3 Ta, and corners with 9 Sr and 3 La. Through its 12 O, Sr2 shares faces with 6 Sr, 4 Al and 4 Ta, and corners with 12 Sr. Through its 12 O, Sr3 shares faces with 6 Sr, 4 Al and 4 Ta, and corners with 9 Sr and 3 La. Through its 12 O, La shares faces with 3 Sr, 3 La, 7 Al and 1 Ta, and corners with 6 Sr and 6 La. Through its 6 O, Al1 shares faces with 2 Sr and 6 La, and corners with 6 Al (Al–O–Al 179°). Through its 6 O, Al2 shares faces with 8 Sr, and corners with 6 Ta. Through its 6 O, Al3 shares faces with 4 Sr and 4 La, and corners with 3 Al (Al–O–Al 179°) and 3 Ta. Through its 6 O, Ta1 shares faces with 8 Sr, and corners with 6 Al. Through its 6 O, Ta2 shares faces with 7 Sr and 1 La, and corners with 6 Al.", "The formation energy is relative to fcc Sr (ferromagnetic in r²SCAN, unlike the real metal; the moments lower that metal by about 8 meV per Sr atom), double hcp La, fcc Al, bcc Ta and O₂ molecules.", "No moments survive from a start with parallel spins.", "Whether the band gap is direct is left open, since the calculated cell is nearly 4 copies of a smaller one, whose bands it folds together."]}, "run_times": {"relaxation_and_ground_state": ["The learned potential PET-MAD, first guess at the structure, which DFT may not use (40 atoms): 14 s on 4 vCPUs (AMD EPYC).", "r²SCAN single point, 2 runs (40 atoms): 14 s (25 k-points, spin-polarised) and 24 s (100 k-points) on 4 vCPUs.", "r²SCAN relaxation (40 atoms, 25 k-points, 7 steps): 20 s on 4 vCPUs (Intel Xeon 6975P-C).", "r²SCAN single point with band energies (40 atoms, 25 k-points, bands at 20 k-points): 13 s on 16 vCPUs (AMD EPYC).", "r²SCAN single point with band energies (40 atoms, 25 k-points, bands at 4 k-points): 16 s on 4 vCPUs (AMD EPYC).", "r²SCAN single point (40 atoms, 16 k-points): 13 s on 4 vCPUs (AMD EPYC).", "r²SCAN+SOC single point with band energies (40 atoms, 16 k-points, bands at 8 k-points): 14 s on 16 vCPUs (AMD EPYC).", "Together these used 14 vCPU-minutes."]}}